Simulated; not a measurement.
{"formula": "CsZn2SbBr8", "space_group": "R-3", "property": "relaxed structure and formation energy", "method": {"name": "r²SCAN+rVV10", "program": "dft"}, "notes": ["The values with spin–orbit coupling rest on a further run, with no atom moved. All the others leave it out.", "The hull is built from a list of measured and predicted phases of these elements, in the same method. Most of those were relaxed by a learned potential and then loosely by DFT, which in a few left the potential's cell as it was.", "A label such as Br1 counts that element's sites, in the structure's order.", "The formation energy is relative to bcc Cs, hcp Zn, rhombohedral Sb and solid Br₂.", "Our list of phases has no other structure of this formula, so none was compared.", "The gap of a halide in r²SCAN+rVV10 is typically 25 to 35% too narrow, by our tests.", "With spin–orbit coupling a gap in r²SCAN+rVV10 is usually too narrow, so it needn't be nearer the real one than the gap without."], "caution": "Some of these results are doubtful; see the notes after them.", "structure": {"cell": {"a": 6.726, "c": 29.121}, "sites": [["Cs", "3a", 0, 0, 0], ["Zn", "6c", 0, 0, 0.2514], ["Sb", "3b", 0, 0, 0.5], ["Br", "6c", 0, 0, 0.3312], ["Br", "18f", -0.0006, 0.3174, 0.1109]], "relaxed_in": "r²SCAN+rVV10", "before_relaxation": {"source": "a calculated one from the Alexandria database", "space_group": "R-3", "cell": {"a": 6.874, "c": 32.688}, "sites": [["Cs", "3a", 0, 0, 0], ["Zn", "6c", 0, 0, 0.2426], ["Sb", "3b", 0, 0, 0.5], ["Br", "6c", 0, 0, 0.3149], ["Br", "18f", 0.0047, 0.3276, 0.1153]]}}, "values": {"formation_energy_eV_per_atom": -1.063, "energy_above_hull_meV_per_atom": 41, "cohesive_energy_eV_per_atom": 2.63, "band_gap_eV": 2.93, "gap_is_direct": false, "least_direct_gap_eV": 3.0, "density_g_per_cm3": 4.47, "volume_Å3_per_atom": 31.69, "magnetic_order": "none", "formation_energy_with_spin_orbit_eV_per_atom": -1.057, "band_gap_with_spin_orbit_eV": 2.69, "least_direct_gap_with_spin_orbit_eV": 2.69, "dimensions_of_bonding": 3, "is_polar": false, "nearest_neighbours_Å": {"Zn–Br": 2.32, "Sb–Br": 2.81, "Cs–Br": 3.87}, "neighbours": {"Cs": "12 Br (6 at 3.87 and 6 at 3.88 Å) [CsBr₁₂ cuboctahedron]", "Zn": "4 Br (1 at 2.32 and 3 at 2.44 Å) [ZnBr₄ tetrahedron]", "Sb": "6 Br at 2.81 Å [SbBr₆ octahedron]", "Br1": "1 Zn at 2.32 Å and 3 Cs at 3.88 Å", "Br2": "1 Zn at 2.44 Å, 1 Sb at 2.81 Å (Zn–Br–Sb 122°) and 1 Cs at 3.87 Å"}, "lowest_mixture_of_other_formulas": [{"formula": "ZnBr2", "space_group": "I4_1/acd", "share_of_atoms": 0.5, "formation_energy_eV_per_atom": -1.011, "structure_is_from": "the Materials Project"}, {"formula": "Cs3Sb2Br9", "space_group": "P-3m1", "share_of_atoms": 0.292, "formation_energy_eV_per_atom": -1.349, "structure_is_from": "the Materials Project"}, {"formula": "CsSb2Br7", "space_group": "P-1", "share_of_atoms": 0.208, "formation_energy_eV_per_atom": -0.985, "structure_is_by_analogy": true}], "energy_above_that_mixture_meV_per_atom": 41}, "notes_on_the_results": {"notes": ["DFT reaches this structure both by itself and after a learned potential has taken the relaxation's first steps. No distortion of lower symmetry was looked for, except any that an order of spins or orbitals brings, so the crystal may be unstable against one.", "The crystal's relaxation moved far from the starting structure.", "Through its 4 Br, Zn shares corners with 3 Sb. Through its 6 Br, Sb shares corners with 6 Zn. That count leaves out Cs.", "No moments survive from a start with parallel spins.", "The band gap is indirect, from a point near k = (0.31, 0.33, 0.94) to the zone-boundary point k = (0, 0, 1.5). The least direct gap lies at the zone-boundary point k = (0, 0, 1.5). Here k is in the reciprocal axes of the conventional cell."], "on_the_method": {"known_error": "On compounds with a large volume per atom in our tests, it missed measured formation enthalpies by 0.06 eV per atom and volumes by 1.7% on average. Its competing phases and elements may have used any of our builds. Put on one zero, their energies agreed within 0.13 meV per atom in nine of ten, but about one magnetic run in fifty ended in another state."}}, "run_times": {"relaxation_and_ground_state": ["The learned potential PET-MAD, first guess at the structure, which DFT may not use (12 atoms): 12 s on 4 vCPUs (AMD EPYC).", "r²SCAN+rVV10 single point, 4 runs (12 atoms): from 10 s (25 k-points) to 23 s (108 k-points) on 4 vCPUs (Intel Xeon), summing to 73 s.", "r²SCAN+rVV10 relaxation, 2 runs (12 atoms): 6 s (25 k-points, 2 steps) and 16 s (32 k-points, 7 steps) on 16 vCPUs (Intel Xeon).", "r²SCAN+rVV10 relaxation (12 atoms, 16 k-points, 7 steps): 22 s on 4 vCPUs (Intel Xeon).", "r²SCAN+rVV10 single point with band energies (12 atoms, 32 k-points, bands at 52 k-points): 10 s on 16 vCPUs (Intel Xeon).", "r²SCAN+rVV10 single point with band energies (12 atoms, 32 k-points, bands at 18 k-points): 18 s on 4 vCPUs (Intel Xeon).", "r²SCAN+rVV10+SOC single point with band energies, 2 runs (12 atoms, 25 k-points): 12 s (bands at 8 k-points) and 18 s (with a search for the band edges over many further k-points) on 16 vCPUs (Intel Xeon).", "Together these used 25 vCPU-minutes."]}}